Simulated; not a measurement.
{"formula": "Pt8Zn2Al", "space_group": "C2/m", "property": "relaxed structure and formation energy", "method": {"name": "r²SCAN", "program": "our DFT code", "known_error": "On alloys and other crystals with few anions or none in our tests, it missed measured formation enthalpies by 0.05 eV per atom and volumes by 1.5% on average. Its competing phases and elements may have used any of our builds. Put on one zero, their energies agreed within 0.13 meV per atom in nine of ten, but about one magnetic run in fifty ended in another state."}, "notes": ["A learned potential took the relaxation's first steps, and DFT finished it. No distortion of lower symmetry was looked for, except any that an order of spins or orbitals brings, so the crystal may be unstable against one.", "The values with spin–orbit coupling rest on a further run, with no atom moved. All the others leave it out. In our tests on six compounds, our DFT code and VASP differed by 0.01 eV per atom on average in the coupling's effect on the formation energy.", "The hull is built from a list of measured and predicted phases of these elements, in the same method. Most of those were relaxed by a learned potential and then loosely by DFT, which in a few left the potential's cell as it was.", "In our tests the cohesive energies of 22 transition metals missed by 0.4 eV per atom on average, and a compound carries its elements' errors in proportion.", "The states at the Fermi level are averaged over about 0.1 eV.", "A label such as Pt1 counts that element's sites, in the structure's order.", "The formation energy is relative to fcc Pt, hcp Zn and fcc Al.", "Our list of phases has no other structure of this formula, so none was compared."], "structure": {"cell": {"a": 13.824, "b": 3.986, "c": 6.169, "beta": 106.58}, "sites": [["Pt", "4i", 0.0956, 0, 0.4513], ["Pt", "4i", 0.178, 0, 0.9227], ["Pt", "4i", 0.36, 0, 0.8069], ["Pt", "4i", 0.4537, 0, 0.2739], ["Zn", "4i", 0.275, 0, 0.3568], ["Al", "2a", 0, 0, 0]], "relaxed_in": "r²SCAN", "before_relaxation": {"source": "a calculated one from the Alexandria database", "space_group": "C2/m", "cell": {"a": 13.95, "b": 4.022, "c": 6.216, "beta": 106.35}, "sites": [["Pt", "4i", 0.0949, 0, 0.4506], ["Pt", "4i", 0.1782, 0, 0.9218], ["Pt", "4i", 0.36, 0, 0.8075], ["Pt", "4i", 0.4541, 0, 0.2732], ["Zn", "4i", 0.2751, 0, 0.357], ["Al", "2a", 0, 0, 0]]}}, "values": {"formation_energy_eV_per_atom": -0.456, "energy_above_hull_meV_per_atom": 68, "cohesive_energy_eV_per_atom": 5.18, "band_gap_eV": 0.0, "states_at_fermi_level_per_eV_per_atom": 0.73, "unenhanced_sommerfeld_coefficient_mJ_per_K2_per_mol_of_atoms": 1.71, "density_g_per_cm3": 17.52, "volume_Å3_per_atom": 14.81, "magnetic_order": "none", "formation_energy_with_spin_orbit_eV_per_atom": -0.434, "band_gap_with_spin_orbit_eV": 0.0, "states_at_fermi_level_with_spin_orbit_per_eV_per_atom": 0.71, "dimensions_of_bonding": 3, "is_polar": false, "nearest_neighbours_Å": {"Pt–Zn": 2.63, "Pt–Al": 2.64}, "neighbours": {"Pt1": "3 Zn at 2.71 Å, 1 Al at 2.72 Å and 8 Pt at 2.73 to 2.87 Å [cuboctahedron]", "Pt2": "3 Zn (1 at 2.63 and 2 at 2.83 Å), 1 Al at 2.64 Å and 8 Pt (4 at 2.74, 2 at 2.78 and 2 at 2.80 Å) [cuboctahedron]", "Pt3": "3 Zn (1 at 2.69 and 2 at 2.72 Å), 7 Pt at 2.73 to 2.80 Å and 2 Al at 2.80 Å [cuboctahedron]", "Pt4": "1 Zn at 2.66 Å, 9 Pt at 2.72 to 2.82 Å and 2 Al at 2.80 Å [cuboctahedron]", "Zn": "10 Pt at 2.63 to 2.83 Å and 2 Zn at 2.88 Å [cuboctahedron]", "Al": "12 Pt (2 at 2.64, 2 at 2.72 and 8 at 2.80 Å) [cuboctahedron]"}, "shortest_distances_of_other_pairs_Å": {"Zn–Al": 3.81, "Al–Al": 3.99}, "lowest_mixture_of_other_formulas": [{"formula": "Pt3Zn", "space_group": "Pm-3m", "share_of_atoms": 0.545, "formation_energy_eV_per_atom": -0.364, "structure_is_from": "the Materials Project"}, {"formula": "Pt3Al", "space_group": "P4/mbm", "share_of_atoms": 0.364, "formation_energy_eV_per_atom": -0.736, "structure_is_from": "the Materials Project"}, {"formula": "PtZn", "space_group": "P4/mmm", "share_of_atoms": 0.091, "formation_energy_eV_per_atom": -0.632, "structure_is_from": "the Materials Project"}], "energy_above_that_mixture_meV_per_atom": 68}, "notes_on_the_results": {"notes": ["No lower state came from starting with parallel or opposed spins."]}, "run_times": {"relaxation_and_ground_state": ["The learned potential PET-MAD, first guess at the structure, which DFT may not use (11 atoms): 13 s on 4 vCPUs (AMD EPYC).", "Our DFT code, r²SCAN single point, 2 runs (11 atoms): 15 s (200 k-points, light settings) and 23 s (72 k-points, spin-polarised) on 4 vCPUs (Intel Xeon).", "Our DFT code, r²SCAN single point, 13 runs (11 atoms): from 5 s to 34 s (both of those: 200 k-points, spin-polarised, light settings) on 16 vCPUs, summing to 3.3 min.", "Our DFT code, r²SCAN relaxation, 2 runs (11 atoms): 14 s (240 k-points, 6 steps) and 15 s (600 k-points, 4 steps) on 16 vCPUs.", "Our DFT code, r²SCAN single point with band energies (11 atoms, 315 k-points, bands at 404 k-points): 10 s on 16 vCPUs (AMD EPYC).", "Our DFT code, r²SCAN single point with density of states (11 atoms, 135 k-points, 1,080-point k-mesh for the density of states): 7 s on 16 vCPUs (AMD EPYC).", "Our DFT code, r²SCAN+SOC single point with density of states (11 atoms, 135 k-points, 1,080-point k-mesh for the density of states): 58 s on 16 vCPUs (Intel Xeon).", "Together these used 84 vCPU-minutes."]}}